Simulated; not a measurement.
{"series": "SiCl(CH3)2* → Si(CH3)2* + Cl*, on the clean faces of conductors", "what_changes": "the face", "about": "These values are gathered from the members' own records, and the series may have further members that aren't given here. A pair of members is compared in the methods that have both. The methods disagree on it if two put it in opposite orders, each by more than any stated margin, and it's otherwise too close to tell if one is within that margin. Signs are counted likewise. A percentage is null where the mean size is within the margin. Agreement between methods doesn't show that they're right.", "quantities": [{"quantity": "the reaction's energy, in eV", "methods_and_checks": ["Plane-wave PAW DFT. rev-vdW-DF2 made the structures and vibrations, from starts that learned potentials proposed, and r²SCAN+rVV10, optB88-vdW and RPBE are single points on those structures. optB88-vdW is close kin to rev-vdW-DF2, so their agreement shows little, and RPBE has no dispersion, so it binds large fragments too weakly. A star marks what is adsorbed. Each fragment is alone in its cell on a clean face, where a film that grows is crowded and rough. Energies are electronic, with no zero-point energy unless they say so. Against 9 binding energies of H, O and small molecules on Ru, Rh and Ir, derived from measurements, the mean absolute error was 0.33 eV (29% of the mean size) in rev-vdW-DF2, 0.49 (43%) in r²SCAN+rVV10, 0.33 (29%) in optB88-vdW and 0.29 (25%) in RPBE. In rev-vdW-DF2, all of them were too strong. RPBE's error is mostly that of NH₃ and two alkanes, which it binds too weakly or not at all. In rev-vdW-DF2, 7 differences between them of over 0.2 eV (0.61 on average) were 25% off, and 100% had the right sign. So rev-vdW-DF2 missed our pass mark (0.2 eV and 25%, with differences under 50% off and 85% right in sign). Trends between faces are barely tested. No measured case had a halogen, a precursor or a large ligand, or was on Mo or a compound."], "members": [{"member": "Co(0001)", "rev-vdW-DF2": -0.41, "r²SCAN+rVV10": -0.52, "optB88-vdW": -0.33, "RPBE": -0.31}, {"member": "Cu(111)", "rev-vdW-DF2": 0.16, "r²SCAN+rVV10": 0.01, "optB88-vdW": 0.2, "RPBE": 0.23}, {"member": "Ir(111)", "rev-vdW-DF2": -0.14, "r²SCAN+rVV10": -0.24, "optB88-vdW": -0.03, "RPBE": 0.0}, {"member": "Ni(111)", "rev-vdW-DF2": -0.42, "r²SCAN+rVV10": -0.52, "optB88-vdW": -0.35, "RPBE": -0.29}, {"member": "Ru(0001)", "rev-vdW-DF2": -0.7, "r²SCAN+rVV10": -0.83, "optB88-vdW": -0.55, "RPBE": -0.47}, {"member": "W(110)", "rev-vdW-DF2": -0.74, "r²SCAN+rVV10": -0.87, "optB88-vdW": -0.66, "RPBE": -0.66}], "agreement": {"margin": 0.05, "all methods but RPBE": {"on_each_member's_sign": {"agree": 4, "disagree": 0, "too_close_to_tell": 2}, "on_each_pair's_order": {"agree": 13, "disagree": 0, "too_close_to_tell": 2}}, "all methods": {"on_each_member's_sign": {"agree": 4, "disagree": 0, "too_close_to_tell": 2}, "on_each_pair's_order": {"agree": 13, "disagree": 0, "too_close_to_tell": 2}}, "r²SCAN+rVV10 against rev-vdW-DF2": {"on_each_member's_sign": {"agree": 5, "disagree": 0, "too_close_to_tell": 1}, "on_each_pair's_order": {"agree": 13, "disagree": 0, "too_close_to_tell": 2}, "mean_difference": -0.12, "mean_absolute_difference_as_percent_of_the_mean_size": 28.0, "mean_absolute_difference_in_changes_between_members_as_percent_of_their_mean_size": 5.8}, "optB88-vdW against rev-vdW-DF2": {"on_each_member's_sign": {"agree": 5, "disagree": 0, "too_close_to_tell": 1}, "on_each_pair's_order": {"agree": 13, "disagree": 0, "too_close_to_tell": 2}, "mean_difference": 0.0883, "mean_absolute_difference_as_percent_of_the_mean_size": 20.6, "mean_absolute_difference_in_changes_between_members_as_percent_of_their_mean_size": 10.8}, "RPBE against rev-vdW-DF2": {"on_each_member's_sign": {"agree": 5, "disagree": 0, "too_close_to_tell": 1}, "on_each_pair's_order": {"agree": 13, "disagree": 0, "too_close_to_tell": 2}, "mean_difference": 0.125, "mean_absolute_difference_as_percent_of_the_mean_size": 29.2, "mean_absolute_difference_in_changes_between_members_as_percent_of_their_mean_size": 16.3}}}, {"quantity": "the barrier, as the rise from the reactants to the highest of them, the top and the products, in eV", "methods_and_checks": ["Plane-wave PAW DFT. rev-vdW-DF2 made the structures and vibrations, from starts that learned potentials proposed, and r²SCAN+rVV10, optB88-vdW and RPBE are single points on those structures. optB88-vdW is close kin to rev-vdW-DF2, so their agreement shows little, and RPBE has no dispersion, so it binds large fragments too weakly. A star marks what is adsorbed. Each fragment is alone in its cell on a clean face, where a film that grows is crowded and rough. Energies are electronic, with no zero-point energy unless they say so. Against 15 barriers of small molecules on Ru, Rh, Ir and NiAl, derived from measurements (three are those of functionals that match molecular beams, one of them RPBE), the mean absolute error was 0.41 eV (46% of the mean size) in rev-vdW-DF2, 0.50 (55%) in r²SCAN+rVV10, 0.35 (39%) in optB88-vdW and 0.16 (18%) in RPBE. On average rev-vdW-DF2 put the 7 from the gas 0.56 eV (77%) too low, the 5 splittings on the surface 0.29 eV (31%) too low and the 3 recombinations 0.28 eV (22%) too high. In rev-vdW-DF2, 29 differences between them of over 0.2 eV (0.87 on average) were 58% off, and 86% had the right sign. So rev-vdW-DF2 missed our pass mark (0.2 eV and 25%, with differences under 50% off and 85% right in sign). RPBE met it. Trends between faces are barely tested. No measured case had a halogen, a precursor or a large ligand, or was on Mo or a silicide."], "members": [{"member": "Co(0001)", "rev-vdW-DF2": 0.02, "r²SCAN+rVV10": 0.0, "optB88-vdW": 0.05, "RPBE": 0.08}, {"member": "Cu(111)", "rev-vdW-DF2": 0.28, "r²SCAN+rVV10": 0.2, "optB88-vdW": 0.31, "RPBE": 0.4}, {"member": "Ir(111)", "rev-vdW-DF2": 0.43, "r²SCAN+rVV10": 0.43, "optB88-vdW": 0.48, "RPBE": 0.52}, {"member": "Ni(111)", "rev-vdW-DF2": 0.03, "r²SCAN+rVV10": 0.01, "optB88-vdW": 0.07, "RPBE": 0.1}, {"member": "Ru(0001)", "rev-vdW-DF2": 0.0, "r²SCAN+rVV10": 0.0, "optB88-vdW": 0.05, "RPBE": 0.12}, {"member": "W(110)", "rev-vdW-DF2": 0.04, "r²SCAN+rVV10": 0.04, "optB88-vdW": 0.05, "RPBE": 0.07}], "agreement": {"margin": 0.05, "all methods but RPBE": {"on_each_member's_sign": {"agree": 2, "disagree": 0, "too_close_to_tell": 4}, "on_each_pair's_order": {"agree": 9, "disagree": 0, "too_close_to_tell": 6}}, "all methods": {"on_each_member's_sign": {"agree": 2, "disagree": 0, "too_close_to_tell": 4}, "on_each_pair's_order": {"agree": 9, "disagree": 0, "too_close_to_tell": 6}}, "r²SCAN+rVV10 against rev-vdW-DF2": {"on_each_member's_sign": {"agree": 2, "disagree": 0, "too_close_to_tell": 4}, "on_each_pair's_order": {"agree": 9, "disagree": 0, "too_close_to_tell": 6}, "mean_difference": -0.02, "mean_absolute_difference_as_percent_of_the_mean_size": 15.0, "mean_absolute_difference_in_changes_between_members_as_percent_of_their_mean_size": 16.3}, "optB88-vdW against rev-vdW-DF2": {"on_each_member's_sign": {"agree": 2, "disagree": 0, "too_close_to_tell": 4}, "on_each_pair's_order": {"agree": 9, "disagree": 0, "too_close_to_tell": 6}, "mean_difference": 0.035, "mean_absolute_difference_as_percent_of_the_mean_size": 26.2, "mean_absolute_difference_in_changes_between_members_as_percent_of_their_mean_size": 9.2}, "RPBE against rev-vdW-DF2": {"on_each_member's_sign": {"agree": 2, "disagree": 0, "too_close_to_tell": 4}, "on_each_pair's_order": {"agree": 9, "disagree": 0, "too_close_to_tell": 6}, "mean_difference": 0.0817, "mean_absolute_difference_as_percent_of_the_mean_size": 61.3, "mean_absolute_difference_in_changes_between_members_as_percent_of_their_mean_size": 22.1}}}]}